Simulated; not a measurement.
{"title": "First ligand exchange, on GaN(10-10), with one NH₂ on each top Ga and one H on each top N: Hf(NMe₂)₄ binds at N–H and loses NMe₂ as HNMe₂", "sort": "first ligand exchange", "process": "Steps of this sort occur in a precursor's half-cycle of atomic layer deposition. These molecules and this surface are one of many combinations that were calculated for comparison, and need not be a working process.", "equation": "N–H* + Hf(NMe₂)₄ → N–Hf(NMe₂)₃* + HNMe₂", "notation": "A star marks what is bound to the surface. NMe₂ is dimethylamido.", "surface": "GaN(10-10), with one NH₂ on each top Ga and one H on each top N", "molecules": ["Hf(NMe₂)₄, tetrakis(dimethylamido)hafnium (TDMAH)", "HNMe₂, dimethylamine"], "series": [{"series": "on several surfaces: Hf(NMe₂)₄ binds at X–H and loses NMe₂ as HNMe₂", "what_changes": "the surface", "here": "GaN(10-10), with one NH₂ on each top Ga and one H on each top N"}, {"series": "on GaN(10-10), with one NH₂ on each top Ga and one H on each top N: M(NMe₂)₄ binds at N–H and loses NMe₂ as HNMe₂", "what_changes": "the central atom M", "here": "Hf"}, {"series": "on GaN(10-10), with one NH₂ on each top Ga and one H on each top N: HfL₄ binds at N–H and loses L as HL", "what_changes": "the ligand L", "here": "NMe₂"}], "method": {"slab": "The slab was cut from the bulk crystal, with 4 bilayers and the same ending on its back. That and the lowest 2 bilayers are held. The best arrangements from annealing with the learned potential PET-MAD-S were at most 0.01 eV lower in DFT. The cell has r²SCAN+rVV10's own lattice constants. For this record DFT relaxed all but the 72 held atoms of the slab's 144 (Ga₄₈N₆₀H₃₆), in a periodic cell of 10.85 by 10.35 Å at 118° (0.99 nm²) that is 32.5 Å high.", "dft": "Plane-wave PAW DFT in our DFT code, with a cutoff of 510 eV (around which the plane waves fade out), the Γ point alone, Gaussian smearing of 0.01 eV and a dipole correction. Each gas is one molecule in a box, at the same cutoff. Structures were converged on r²SCAN+rVV10's own forces, to 0.03 eV/Å unless a doubt says otherwise, by our optimiser, in which a learned potential only chooses the next point. Each energy is then a single point with a search for lower electronic states, magnetic ones included. The values in HSE06-D3(BJ), rev-vdW-DF2, RPBE and ωB97M-V are such single points on r²SCAN+rVV10's structures, and not those methods' own minima or saddles. RPBE has no dispersion term, so can put a state that dispersion binds, as it does a large adsorbed molecule, far too high.", "search": "Paths were searched with the potential PET-MAD (PET-MAD-S 1.6, learned from r²SCAN without spin), with D3(BJ) added. From 28 choices of reacting atoms it relaxed 205 poses with the bonds half made, tried to climb from 32 of them to saddles, and drove the bonds from 20 other starts, and found 38 paths, repeats included. The choices were of these sorts: at an NH₂ bonded to one Ga, with that group's own hydrogen; at an NH bonded to three Ga, with that group's own hydrogen; at an NH₂ bonded to one Ga, with the proton of a neighbour, an NH₂ bonded to one Ga; at an NH bonded to three Ga, with the proton of a neighbour, an NH₂ bonded to one Ga; at an NH₂ bonded to one Ga, with the proton of a neighbour, an NH bonded to three Ga; at an NH bonded to three Ga, with that group's own hydrogen, from a start that also touches an NH₂ bonded to one Ga; at an NH₂ bonded to one Ga, with that group's own hydrogen, from a start that also touches an NH bonded to three Ga; at an NH₂ bonded to one Ga, with that group's own hydrogen, from a start that also touches an NH₂ bonded to one Ga; and 1 more. A second learned potential made 179 further searches for saddles and relaxed 200 poses of the adsorbed gas. 9 of the lowest paths were then tried in DFT. The record gives one that runs downhill from the gas if there is one, and otherwise the lowest, preferring those without side reactions. Each saddle has a negative curvature in DFT, and was followed down on both sides. A lower path, or another reaction altogether, may exist. Any barrier between the gas and the path's start wasn't searched for in DFT.", "zero_point_terms": "They are harmonic, from the vibrations of 15 atoms at and around the reacting bonds, with all the others held. Each is for r²SCAN+rVV10's own states, and needn't suit a method whose value is between others. None is given for a value whose free molecule isn't wholly among those atoms.", "warnings": "The optimiser's points go through the program's interface for dynamics, which can warn of a trajectory's energy whenever the search jumps to an unrelated structure. A real change of electronic state at a given structure shows against its single point, and is then listed as a doubt."}, "known_errors": ["This sort of step missed our check against measurements. Against 4 measured apparent activation energies, of silanes with silica's OH and of water with Al–CH₃, with zero-point terms added, r²SCAN+rVV10 was off by 0.27 eV on average (31% of their mean size), and too low in 2. On the same structures the error was 0.26 eV (30%) in HSE06-D3(BJ), 0.28 eV (33%) in rev-vdW-DF2, 0.48 eV (56%) in RPBE. Of 5 differences over 0.3 eV between those cases, r²SCAN+rVV10 had the right sign in 3, and was off by 0.45 eV (55%) on average. One reference was measured in supercritical CO₂, and one is our slope through two measured rates. No barrier of a metal precursor, or on a nitride, was checked. As a rough test of energies, one molecule's ligand exchanges in r²SCAN+rVV10 released this share of a whole cycle's measured heat, which includes the film's condensation: 72% for Al₂O₃.", "In 97 random steps of this kind, searched with one potential, a second search with twice the tries found a path more than 0.1 eV lower, or one with no barrier, in 16, where barriers averaged 0.9 eV. Three slower ones hadn't ended, and neither search can find a mechanism that wasn't among its routes.", "On our structures, mostly of non-metals, VASP's single points repeated 133 of r²SCAN+rVV10's barriers to 0.008 eV on average (1% of their mean size), and 159 reaction energies to 0.012 eV (1%). A finer k-mesh moved such values by under 0.01 eV on average (under 1%), and by 0.17 eV at most.", "Energies are electronic ones, extrapolated to no smearing, with no zero-point, thermal or entropy terms and no spin–orbit coupling. They hold for this slab and coverage, and the slab's size wasn't varied for this case."], "reacting_bonds": {"site_and_mechanism": "at an NH₂ bonded to one Ga, with that group's own hydrogen, from a start that also touches an NH₂ bonded to one Ga", "bonds_to_form": ["H113–N156", "Hf145–N112"], "bonds_to_break": ["N112–H113"], "pairs_that_the_search_drew_together": ["Hf145–N97"], "bonds_free_to_break_or_stay": ["Hf145–N156"]}, "outcome": "One saddle was found on the path.", "values": [{"quantity": "barrier", "definition": "The energy of the saddle less that of the adsorbed complex. The path itself starts 0.39 eV above the latter, and no barrier between those two was calculated.", "eV": {"r²SCAN+rVV10": 0.64, "HSE06-D3(BJ)": 0.65, "rev-vdW-DF2": 0.69, "RPBE": 1.09, "ωB97M-V": 0.68}, "agreement": "The slab's 4 methods with dispersion span 0.05 eV, or 8% of r²SCAN+rVV10's value.", "zero_point_term_to_add_eV": {"r²SCAN+rVV10": -0.08}}, {"quantity": "saddle's energy from the gas", "definition": "The energy of the saddle less that of the reactants apart. It's negative where the saddle lies below the gas's level.", "eV": {"r²SCAN+rVV10": -0.56, "HSE06-D3(BJ)": -0.58, "rev-vdW-DF2": -0.19, "RPBE": 2.25, "ωB97M-V": -0.61}, "agreement": "The slab's 4 methods with dispersion agree on the sign, and span 0.42 eV, or 75% of r²SCAN+rVV10's value. RPBE, without dispersion, has the opposite sign to r²SCAN+rVV10."}, {"quantity": "reverse barrier", "definition": "The energy of the saddle less that of the path's end.", "eV": {"r²SCAN+rVV10": 0.55, "HSE06-D3(BJ)": 0.55, "rev-vdW-DF2": 0.51, "RPBE": 0.48, "ωB97M-V": 0.71}, "agreement": "The slab's 4 methods with dispersion span 0.20 eV, or 36% of r²SCAN+rVV10's value.", "zero_point_term_to_add_eV": {"r²SCAN+rVV10": -0.14}}, {"quantity": "largest rise", "definition": "Each method's own largest rise from one state to a later one, between the reactants and the products, among the states that it calculated. In r²SCAN+rVV10 it's from the adsorbed complex to the saddle.", "eV": {"r²SCAN+rVV10": 0.64, "HSE06-D3(BJ)": 0.65, "rev-vdW-DF2": 0.69, "RPBE": 2.25, "ωB97M-V": 0.68}, "agreement": "The slab's 4 methods with dispersion span 0.05 eV, or 8% of r²SCAN+rVV10's value.", "zero_point_term_to_add_eV": {"r²SCAN+rVV10": -0.08}}, {"quantity": "adsorption energy", "definition": "The energy of the adsorbed complex less that of the reactants apart. It's negative where the gas binds, before it reacts. Only places near the reacting sites were searched.", "eV": {"r²SCAN+rVV10": -1.21, "HSE06-D3(BJ)": -1.23, "rev-vdW-DF2": -0.89, "RPBE": 1.16, "ωB97M-V": -1.29}, "agreement": "The slab's 4 methods with dispersion agree on the sign, and span 0.40 eV, or 33% of r²SCAN+rVV10's value. RPBE, without dispersion, has the opposite sign to r²SCAN+rVV10."}, {"quantity": "reaction energy", "definition": "The energy of the products apart less that of the reactants apart. It's negative where the step releases energy. The surface after was relaxed from this path's end, and may not be in its lowest form.", "eV": {"r²SCAN+rVV10": -0.82, "HSE06-D3(BJ)": -0.98, "rev-vdW-DF2": -0.57, "RPBE": 0.64, "ωB97M-V": -0.96}, "agreement": "The slab's 4 methods with dispersion agree on the sign, and span 0.41 eV, or 50% of r²SCAN+rVV10's value. RPBE, without dispersion, has the opposite sign to r²SCAN+rVV10."}, {"quantity": "reaction energy to the lowest product found", "definition": "The same equation's energy, to the lowest product of a separate search over sites and conformers, which a learned potential proposed and DFT relaxed. No path to that product was calculated. This case's series take this value. Its route or site, before it relaxed: at an NH₂ bonded to one Ga, with the proton of a neighbour, an NH₂ bonded to one Ga. In it N100 is bonded to H102, Ga86 and Hf145; N109 is bonded to H110, H111, Ga89 and Hf145; Hf145 is bonded to N174, N147, N100, N165 and N109.", "eV": {"r²SCAN+rVV10": -0.91, "HSE06-D3(BJ)": -1.06, "rev-vdW-DF2": -0.66, "RPBE": 0.51, "ωB97M-V": -1.04}, "agreement": "The slab's 4 methods with dispersion agree on the sign, and span 0.40 eV, or 44% of r²SCAN+rVV10's value. RPBE, without dispersion, has the opposite sign to r²SCAN+rVV10."}, {"quantity": "reaction energy before anything leaves", "definition": "The energy of the path's end less that of the reactants apart.", "eV": {"r²SCAN+rVV10": -1.11, "HSE06-D3(BJ)": -1.13, "rev-vdW-DF2": -0.7, "RPBE": 1.77, "ωB97M-V": -1.32}, "agreement": "The slab's 4 methods with dispersion agree on the sign, and span 0.62 eV, or 56% of r²SCAN+rVV10's value. RPBE, without dispersion, has the opposite sign to r²SCAN+rVV10."}, {"quantity": "desorption energy of what leaves", "definition": "The energy of the products apart less that of the path's end. It includes the surface's relaxation afterwards, and no barrier to it was searched for.", "eV": {"r²SCAN+rVV10": 0.28, "HSE06-D3(BJ)": 0.15, "rev-vdW-DF2": 0.13, "RPBE": -1.14, "ωB97M-V": 0.36}, "agreement": "The slab's 4 methods with dispersion agree on the sign, and span 0.23 eV, or 82% of r²SCAN+rVV10's value. RPBE, without dispersion, has the opposite sign to r²SCAN+rVV10."}], "rate_constants": {"about": "log₁₀ of rates in s⁻¹ over one saddle at one site, by harmonic transition-state theory. Each takes its method's energies, and r²SCAN+rVV10's quantum vibrations of the atoms that the zero-point terms cover, with those under 50 cm⁻¹ raised to that. The spread is that of the methods with dispersion. It isn't the whole error, since tunnelling, other paths, anharmonic motion and the other atoms' entropy are left out. None is given where a barrier is too low for the theory, or from a molecule that the method binds by under 3kT. They haven't been checked against measurements, and aren't rates of growth or etching.", "tables": [{"of": "From the adsorbed complex over the saddle. The molecule can desorb instead, so this doesn't rank gases by how readily they react.", "rates": [{"celsius": 100, "log10_per_second": {"r²SCAN+rVV10": 4.7, "HSE06-D3(BJ)": 4.6, "rev-vdW-DF2": 4.0, "RPBE": null, "ωB97M-V": 4.2}, "spread_in_decades": 0.7}, {"celsius": 200, "log10_per_second": {"r²SCAN+rVV10": 6.2, "HSE06-D3(BJ)": 6.1, "rev-vdW-DF2": 5.7, "RPBE": null, "ωB97M-V": 5.8}, "spread_in_decades": 0.5}, {"celsius": 300, "log10_per_second": {"r²SCAN+rVV10": 7.2, "HSE06-D3(BJ)": 7.2, "rev-vdW-DF2": 6.8, "RPBE": null, "ωB97M-V": 6.9}, "spread_in_decades": 0.4}, {"celsius": 400, "log10_per_second": {"r²SCAN+rVV10": 7.9, "HSE06-D3(BJ)": 7.9, "rev-vdW-DF2": 7.5, "RPBE": null, "ωB97M-V": 7.7}, "spread_in_decades": 0.4}]}, {"of": "Backwards from the path's end over the saddle. The molecule can desorb instead, so this doesn't rank gases by how readily they react.", "rates": [{"celsius": 100, "log10_per_second": {"r²SCAN+rVV10": 7.3, "HSE06-D3(BJ)": 7.1, "rev-vdW-DF2": 7.8, "RPBE": null, "ωB97M-V": 5.0}, "spread_in_decades": 2.8}, {"celsius": 200, "log10_per_second": {"r²SCAN+rVV10": 8.5, "HSE06-D3(BJ)": 8.4, "rev-vdW-DF2": 8.9, "RPBE": null, "ωB97M-V": 6.7}, "spread_in_decades": 2.2}, {"celsius": 300, "log10_per_second": {"r²SCAN+rVV10": 9.3, "HSE06-D3(BJ)": null, "rev-vdW-DF2": null, "RPBE": null, "ωB97M-V": 7.8}}, {"celsius": 400, "log10_per_second": {"r²SCAN+rVV10": 9.8, "HSE06-D3(BJ)": null, "rev-vdW-DF2": null, "RPBE": null, "ωB97M-V": 8.6}}]}]}, "states": {"about": "All of these are r²SCAN+rVV10's, unless a key names another method. An atom's number is its place in the cell, and a bonded neighbour is any atom within about 1.3 times the sum of the covalent radii, which at a saddle can be a mere contact. Energies count from the surface before the step, with any arriving gas far away. An imaginary wavenumber is from DFT's curvature along a direction that the optimiser's model gave, so its size is a lower limit. Stiff vibrations are the harmonic ones above 1300 cm⁻¹, of the atoms around the reacting bonds alone. A slab's gap and edges are those of the whole thin slab at its k-points, surface states and underside included, so they aren't the material's own. Where a molecule has no bound empty level, its LUMO is a state of its box. The dipole is the whole cell's, and is positive where its positive end is on top.", "in_order": [{"state": "the surface before the step", "is": "a minimum", "lengths_Å": {"N112–H113": 1.01}, "stiff_vibrations_per_cm": [1569, 1592, 3426, 3433, 3538, 3540], "bonded_neighbours_Å": {"N97": "H98 1.01, H99 1.02, Ga85 1.89", "N112": "H113 1.01, H114 1.02, Ga90 1.89", "H113": "N112 1.01"}, "bader_charges_e": {"N97": -1.31, "N112": -1.31, "H113": 0.34}, "gap_eV": {"r²SCAN+rVV10": 2.59, "HSE06-D3(BJ)": 3.58}, "band_edges_from_the_vacuum_eV": {"r²SCAN+rVV10": {"highest_filled": -5.07, "lowest_empty": -2.48}, "HSE06-D3(BJ)": {"highest_filled": -5.7, "lowest_empty": -2.12}}, "dipole_e_Å": 0.32}, {"state": "the arriving gas", "is": "a molecule of HfC₈H₂₄N₄", "lengths_Å": {"Hf145–N156": 2.03}, "bonded_neighbours_Å": {"Hf145": "N174 2.03, N147 2.03, N156 2.03, N165 2.04", "N156": "C155 1.44, C157 1.45, Hf145 2.03"}, "bader_charges_e": {"Hf145": 2.4, "N156": -1.27}, "homo_lumo_gap_eV": {"r²SCAN+rVV10": 4.44, "HSE06-D3(BJ)": 4.79}}, {"state": "the adsorbed complex", "is": "a minimum off the path, the lowest that was found with the gas whole, which may lie at another site", "energy_eV": -1.21, "lengths_Å": {"Hf145–N156": 2.06, "Hf145–N109": 2.54, "Hf145–H110": 2.7}, "stiff_vibrations_per_cm": [1561, 1578, 3448, 3492, 3542, 3570], "bonded_neighbours_Å": {"N109": "H111 1.02, H110 1.02, Ga89 1.92, Hf145 2.54", "H110": "N109 1.02", "Hf145": "N174 2.05, N156 2.06, N165 2.07, N147 2.08, N109 2.54", "N156": "C155 1.44, C157 1.44, Hf145 2.06"}, "bader_charges_e": {"N109": -1.33, "H110": 0.37, "Hf145": 2.44, "N156": -1.24, "sum over the atoms from the gas": -0.02}, "gap_eV": {"r²SCAN+rVV10": 1.54, "HSE06-D3(BJ)": 2.47}, "dipole_e_Å": -0.01, "other_bonds_since_the_reactants": "N109–Hf145 formed"}, {"state": "the path's start", "is": "a minimum", "energy_eV": -0.82, "lengths_Å": {"H113–N156": 1.96, "Hf145–N112": 2.68, "N112–H113": 1.03, "Hf145–N97": 2.36, "Hf145–N156": 2.18}}, {"state": "the saddle", "is": "a saddle", "energy_eV": -0.56, "lengths_Å": {"H113–N156": 1.34, "Hf145–N112": 2.4, "N112–H113": 1.27, "Hf145–N97": 2.37, "Hf145–N156": 2.34}, "angles_deg": {"N112–H113–N156": 154, "Hf145–N156–H113": 70, "H113–N112–Hf145": 68, "N156–Hf145–N112": 65}, "imaginary_wavenumber_per_cm": 1073, "stiff_vibrations_per_cm": [1545, 1583, 1653, 3270, 3424, 3447], "bonded_neighbours_Å": {"N97": "H99 1.02, H98 1.03, Ga85 1.95, Hf145 2.37", "N112": "H114 1.02, H113 1.27, Ga90 1.87, Hf145 2.40", "H113": "N112 1.27, N156 1.34, Hf145 2.26", "Hf145": "N174 2.07, N165 2.07, N147 2.15, N156 2.34, N97 2.37, N112 2.40, H113 2.26", "N156": "H113 1.34, C155 1.45, C157 1.45, Hf145 2.34"}, "bader_charges_e": {"N97": -1.34, "N112": -1.47, "H113": 0.46, "Hf145": 2.52, "N156": -1.22}, "gap_eV": {"r²SCAN+rVV10": 1.33, "HSE06-D3(BJ)": 2.23}, "dipole_e_Å": -0.11}, {"state": "the path's end", "is": "a minimum", "energy_eV": -1.11, "lengths_Å": {"H113–N156": 1.02, "Hf145–N112": 2.18, "N112–H113": 2.4, "Hf145–N97": 2.36, "Hf145–N156": 2.56}, "stiff_vibrations_per_cm": [1449, 1596, 3270, 3440, 3441, 3467], "bonded_neighbours_Å": {"N97": "H99 1.02, H98 1.03, Ga85 1.95, Hf145 2.36", "N112": "H114 1.02, Ga90 1.86, Hf145 2.18", "H113": "N156 1.02", "Hf145": "N165 2.09, N174 2.11, N147 2.15, N112 2.18, N97 2.36, N156 2.56", "N156": "H113 1.02, C155 1.47, C157 1.47, Hf145 2.56"}, "bader_charges_e": {"N97": -1.33, "N112": -1.5, "H113": 0.36, "Hf145": 2.53, "N156": -1.08}, "gap_eV": {"r²SCAN+rVV10": 1.43, "HSE06-D3(BJ)": 2.35}, "dipole_e_Å": 0.05}, {"state": "the surface after the step", "is": "a minimum", "lengths_Å": {"Hf145–N112": 2.08, "Hf145–N97": 2.4}, "stiff_vibrations_per_cm": [1592, 3299, 3429, 3457], "bonded_neighbours_Å": {"N97": "H99 1.02, H98 1.03, Ga85 1.93, Hf145 2.40", "N112": "H114 1.02, Ga90 1.85, Hf145 2.08", "Hf145": "N174 2.04, N165 2.07, N112 2.08, N147 2.13, N97 2.40"}, "bader_charges_e": {"N97": -1.35, "N112": -1.53, "Hf145": 2.48}, "gap_eV": {"r²SCAN+rVV10": 1.74, "HSE06-D3(BJ)": 2.67}, "band_edges_from_the_vacuum_eV": {"r²SCAN+rVV10": {"highest_filled": -4.72, "lowest_empty": -2.97}, "HSE06-D3(BJ)": {"highest_filled": -5.32, "lowest_empty": -2.65}}, "dipole_e_Å": 0.04}, {"state": "the leaving gas", "is": "a molecule of C₂H₇N", "lengths_Å": {"H113–N156": 1.01}, "stiff_vibrations_per_cm": [1477, 3516], "bonded_neighbours_Å": {"H113": "N156 1.01", "N156": "H113 1.01, C155 1.45, C157 1.45"}, "bader_charges_e": {"H113": 0.34, "N156": -1.03}, "homo_lumo_gap_eV": {"r²SCAN+rVV10": 5.15, "HSE06-D3(BJ)": 5.61}}]}, "structures": {"about": "Positions in Å of the reacting groups and the atoms that hold them, with the vacuum along +z. The slab is periodic in its plane, so two bonded atoms may be printed a cell apart. The minima and saddles are r²SCAN+rVV10's.", "the path's start": "Ga85 -2.33 7.58 17.62; Ga90 -5.07 6.02 17.57; N97 -2.30 7.44 19.56; H98 -1.39 7.87 19.81; H99 -2.98 8.16 19.81; N112 -4.66 5.50 19.34; H113 -4.97 6.28 19.93; H114 -5.24 4.71 19.62; Hf145 -2.98 6.05 21.35; C146 -0.67 4.17 22.05; N147 -1.05 5.10 20.99; C148 0.17 5.59 20.39; H149 -0.07 3.32 21.68; H150 -0.06 4.66 22.82; H151 -1.56 3.76 22.54; H152 0.86 6.06 21.13; H153 -0.04 6.34 19.63; H154 0.78 4.80 19.92; C155 -6.07 6.89 21.85; N156 -4.72 7.34 21.56; C157 -4.66 8.77 21.75; H158 -6.82 7.35 21.16; H159 -6.15 5.81 21.76; H160 -6.39 7.17 22.87; H161 -3.64 9.15 21.58; H162 -4.94 9.07 22.77; H163 -5.35 9.30 21.07; C164 -3.94 3.10 21.33; N165 -3.89 4.34 22.06; C166 -4.48 4.21 23.37; H167 -3.36 3.18 20.41; H168 -4.97 2.80 21.07; H169 -3.51 2.27 21.92; H170 -4.45 5.16 23.91; H171 -5.54 3.89 23.31; H172 -3.95 3.46 23.98; C173 -0.83 7.36 23.24; N174 -2.22 7.04 22.99; C175 -3.01 7.51 24.12; H176 -0.21 7.08 22.39; H177 -0.70 8.44 23.41; H178 -0.44 6.85 24.13; H179 -4.07 7.32 23.96; H180 -2.70 7.00 25.05; H181 -2.87 8.59 24.29", "the saddle": "Ga85 -2.32 7.57 17.60; Ga90 -5.05 6.01 17.62; N97 -2.32 7.34 19.53; H98 -1.42 7.75 19.82; H99 -2.99 8.06 19.81; N112 -4.63 5.49 19.37; H113 -4.96 6.45 20.13; H114 -5.28 4.75 19.63; Hf145 -3.06 5.79 21.16; C146 -0.77 3.97 21.99; N147 -1.11 4.92 20.94; C148 0.13 5.50 20.46; H149 0.04 3.27 21.69; H150 -0.39 4.48 22.89; H151 -1.63 3.37 22.27; H152 0.75 5.92 21.28; H153 -0.05 6.30 19.75; H154 0.79 4.76 19.97; C155 -6.24 6.58 21.85; N156 -5.00 7.10 21.31; C157 -4.98 8.54 21.45; H158 -7.13 7.00 21.34; H159 -6.27 5.49 21.76; H160 -6.36 6.81 22.92; H161 -4.00 8.96 21.17; H162 -5.14 8.85 22.49; H163 -5.75 9.02 20.84; C164 -4.46 2.93 21.35; N165 -3.94 4.11 22.00; C166 -4.10 3.97 23.43; H167 -4.31 2.96 20.27; H168 -5.54 2.80 21.53; H169 -3.96 2.02 21.73; H170 -3.67 4.82 23.96; H171 -5.16 3.88 23.72; H172 -3.59 3.06 23.80; C173 -1.12 7.35 23.07; N174 -2.47 6.90 22.81; C175 -3.33 7.37 23.88; H176 -0.45 7.09 22.26; H177 -1.09 8.45 23.18; H178 -0.71 6.93 24.00; H179 -4.36 7.04 23.74; H180 -2.98 6.98 24.86; H181 -3.32 8.46 23.96", "the path's end": "Ga85 -2.33 7.58 17.59; Ga90 -5.03 6.01 17.66; N97 -2.32 7.41 19.53; H98 -1.38 7.74 19.79; H99 -2.89 8.21 19.80; N112 -4.53 5.40 19.34; H113 -5.16 7.56 20.17; H114 -5.29 4.81 19.66; Hf145 -3.19 5.80 21.02; C146 -1.01 3.85 21.84; N147 -1.26 4.88 20.82; C148 0.02 5.49 20.51; H149 -0.07 3.32 21.66; H150 -0.92 4.29 22.85; H151 -1.82 3.12 21.87; H152 0.53 5.88 21.41; H153 -0.09 6.32 19.82; H154 0.73 4.78 20.06; C155 -6.37 6.96 21.65; N156 -5.09 7.51 21.19; C157 -4.89 8.87 21.72; H158 -7.21 7.62 21.39; H159 -6.51 5.98 21.21; H160 -6.34 6.85 22.74; H161 -3.93 9.27 21.40; H162 -4.90 8.84 22.80; H163 -5.69 9.54 21.38; C164 -4.71 2.99 21.38; N165 -4.07 4.15 21.97; C166 -3.92 3.90 23.39; H167 -4.80 3.07 20.30; H168 -5.72 2.83 21.79; H169 -4.13 2.07 21.60; H170 -3.35 4.68 23.88; H171 -4.90 3.82 23.89; H172 -3.40 2.94 23.57; C173 -1.32 7.43 22.94; N174 -2.64 6.87 22.76; C175 -3.42 7.13 23.94; H176 -0.73 7.37 22.02; H177 -1.37 8.49 23.22; H178 -0.75 6.92 23.73; H179 -4.45 6.76 23.84; H180 -2.99 6.64 24.83; H181 -3.47 8.21 24.19"}, "run_times": ["search for the step's paths with the learned potential PET-MAD and D3(BJ) (181 atoms): 9,834 s on 16 vCPUs (AMD EPYC).", "first guesses at the step's saddles with the learned potential PET-MAD and D3(BJ) (181 atoms): 1,189 s on 16 vCPUs (AMD EPYC).", "searches for saddles and their ends with a learned potential, and not DFT, 3 runs (181 atoms): 39 to 417 s each on one shared H100.", "turning groups about their bonds, with no energies: 7 s on 4 vCPUs (AMD EPYC).", "relaxations with a learned potential, and not DFT, 2 runs (171 to 181 atoms): 20 to 72 s each on one shared H100.", "checks of the proposed structures with the learned potential PET-MAD and D3(BJ), 2 runs (181 atoms): 72 to 1,118 s each on 8 vCPUs (AMD EPYC).", "r²SCAN+rVV10 relaxation in our DFT code, with the learned potential PET-MAD choosing the steps, 10 runs (144 to 181 atoms): 58 to 228 s each on 16 vCPUs (AMD EPYC, Intel Xeon).", "r²SCAN+rVV10 single point in our DFT code, with a search for lower electronic states, 13 runs (144 to 181 atoms): 51 to 178 s each on 16 vCPUs (AMD EPYC).", "r²SCAN+rVV10 relaxation of a molecule in our DFT code, with the learned potential PET-MAD choosing the steps (37 atoms): 147 s on 16 vCPUs (AMD EPYC).", "r²SCAN+rVV10 single point of a molecule in our DFT code, with a search for lower electronic states (37 atoms): 45 s on 16 vCPUs (AMD EPYC).", "r²SCAN+rVV10 search for saddles and their ends in our DFT code, with the learned potential PET-MAD choosing the steps (181 atoms): 4,629 s on 16 vCPUs (AMD EPYC).", "search for the lowest product with the learned potential PET-MAD and D3(BJ) (181 atoms): 1,368 s on 16 vCPUs (AMD EPYC).", "r²SCAN+rVV10 relaxation of a molecule in our DFT code, with the learned potential PET-MAD choosing the steps, 2 runs (10 atoms): 27 to 36 s each on 8 vCPUs (AMD EPYC).", "r²SCAN+rVV10 single point of a molecule in our DFT code, with a search for lower electronic states, 2 runs (10 atoms): 24 to 34 s each on 8 vCPUs (AMD EPYC).", "rev-vdW-DF2 single point in our DFT code, with a search for lower electronic states, 2 runs (144 to 171 atoms): 41 to 69 s each on 16 vCPUs (AMD EPYC).", "RPBE single point in our DFT code, with a search for lower electronic states, 2 runs (144 to 171 atoms): 28 to 47 s each on 16 vCPUs (AMD EPYC).", "HSE06-D3(BJ) single point in our DFT code, with a search for lower electronic states, 2 runs (144 to 171 atoms): 12 to 15 s each on one H200.", "ωB97M-V single point in our DFT code, with a search for lower electronic states, 2 runs (144 to 171 atoms): 28 to 33 s each on one H200.", "rev-vdW-DF2 single point of a molecule in our DFT code, with a search for lower electronic states (37 atoms): 27 s on 16 vCPUs (AMD EPYC).", "RPBE single point of a molecule in our DFT code, with a search for lower electronic states (37 atoms): 30 s on 16 vCPUs (Intel Xeon).", "HSE06-D3(BJ) single point of a molecule in our DFT code, with a search for lower electronic states (37 atoms): 12 s on one H200.", "ωB97M-V single point of a molecule in our DFT code, with a search for lower electronic states (37 atoms): 19 s on one H200.", "rev-vdW-DF2 single point of a molecule in our DFT code, with a search for lower electronic states (10 atoms): 24 s on 8 vCPUs (AMD EPYC).", "RPBE single point of a molecule in our DFT code, with a search for lower electronic states (10 atoms): 21 s on 8 vCPUs (AMD EPYC).", "HSE06-D3(BJ) single point of a molecule in our DFT code, with a search for lower electronic states (10 atoms): 24 s on 8 vCPUs (AMD EPYC).", "ωB97M-V single point of a molecule in our DFT code, with a search for lower electronic states (10 atoms): 56 s on 8 vCPUs (AMD EPYC).", "rev-vdW-DF2 single points on 4 structures in our DFT code, with a search for lower electronic states (181 atoms): 328 s on 16 vCPUs (AMD EPYC).", "RPBE single points on 4 structures in our DFT code, with a search for lower electronic states (181 atoms): 203 s on 16 vCPUs (AMD EPYC).", "HSE06-D3(BJ) single points on 4 structures in our DFT code, with a search for lower electronic states (181 atoms): 48 s on one H200.", "ωB97M-V single points on 4 structures in our DFT code, with a search for lower electronic states (181 atoms): 116 s on one H200.", "r²SCAN+rVV10 force constants by finite differences in our DFT code, 6 runs (37 to 181 atoms): 403 to 2,669 s each on 16 vCPUs (AMD EPYC, Intel Xeon).", "r²SCAN+rVV10 force constants by finite differences in our DFT code (10 atoms): 82 s on 8 vCPUs (AMD EPYC)."]}